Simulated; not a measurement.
{"formula": "BaRhBiSb", "space_group": "Cmcm", "property": "plasma frequency and Fermi velocity", "method": {"name": "r²SCAN+rVV10", "program": "The DFT code and BoltzTraP2 26.3.1", "known_error": "In our tests on 28 metals, its plasma frequencies missed the measured ones by 13% in the median and were mostly too high, most of all in the magnets Fe and FeSn, at 1.7 and 2.6 times the measured."}, "notes": ["BoltzTraP2 interpolated the bands from 1080 irreducible k-points. The sums over the Fermi surface are at 300 K, without spin–orbit coupling. The plasma frequency is Drude's, unscreened. All electrons are taken to have one mean free path λ, which isn't calculated. Correlations that make electrons heavier are left out."], "structure": {"cell": {"a": 4.91, "b": 18.751, "c": 4.921}, "sites": [["Ba", "4c", 0, 0.1049, 0.25], ["Rh", "4c", 0, 0.3176, 0.25], ["Bi", "4c", 0, 0.7492, 0.25], ["Sb", "4c", 0, 0.4539, 0.25]], "relaxed_in": "r²SCAN+rVV10", "starting_structure": "a calculated one from the Open Quantum Materials Database"}, "values": {"plasma_frequency_eV": 3.06, "rms_fermi_velocity_1e5_m_per_s": 4.66, "resistivity_times_mean_free_path_1e-16_ohm_m2": 26.9, "lowest_plasma_frequency_eV": 2.02, "highest_plasma_frequency_eV": 3.86, "resistivity_times_mean_free_path_along_best_axis_1e-16_ohm_m2": 18.5, "resistivity_times_mean_free_path_along_worst_axis_1e-16_ohm_m2": 50.6}, "ground_state": {"method": "r²SCAN+rVV10", "program": "dft", "energy_above_hull_meV_per_atom": 69, "magnetic_order": "none"}, "notes_on_the_results": {"notes": ["The plasma frequency is 3.86 eV along a, 3.00 along c and 2.02 along b, with a root mean square of 3.06. On their own k-mesh, these sums have 0.47 states per eV and atom at the Fermi level.", "The resistivity times λ is 18.5 × 10⁻¹⁶ Ω m² along a, 26.6 along c and 50.6 along b, with a harmonic mean of 26.9."]}, "run_times": {"this_property": ["r²SCAN+rVV10 single point with band energies, 7 runs (8 atoms, 216 k-points): from 6 s (bands at 190 k-points) to 49 s (bands at 1,080 k-points) on 16 vCPUs, summing to 2.6 min.", "BoltzTraP2, band interpolation and Boltzmann transport, 4 runs (8 atoms, 6 bands): from 3 s (68 irreducible k-points) to 7 s (1,080 irreducible k-points) on 4 vCPUs (AMD EPYC), summing to 17 s.", "Together these used 43 vCPU-minutes."]}}